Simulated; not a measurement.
{"formula": "CoTi6N3", "space_group": "P2_1/m", "property": "relaxed structure and formation energy", "method": {"name": "r²SCAN", "program": "dft", "known_error": "On magnetic metals in our tests, it missed measured formation enthalpies by 0.08 eV per atom and volumes by 2% on average. Its competing phases and elements may have used any of our builds. Put on one zero, their energies agreed within 0.13 meV per atom in nine of ten, but about one magnetic run in fifty ended in another state."}, "notes": ["A learned potential took the relaxation's first steps, and DFT finished it. No distortion of lower symmetry was looked for, except any that an order of spins or orbitals brings, so the crystal may be unstable against one.", "The hull is built from a list of measured and predicted phases of these elements, in the same method. Most of those were relaxed by a learned potential and then loosely by DFT, which in a few left the potential's cell as it was.", "In our tests the cohesive energies of 22 transition metals missed by 0.4 eV per atom on average, and a compound carries its elements' errors in proportion.", "The states at the Fermi level are averaged over about 0.1 eV.", "A label such as Ti1 counts that element's sites, in the structure's order.", "Our list of phases has no other structure of this formula, so none was compared.", "r²SCAN can give a metal moments that are too large, or that the real one lacks, and can choose the wrong order."], "structure": {"cell": {"a": 9.007, "b": 2.991, "c": 9.478, "beta": 110.4}, "sites": [["Co", "2e", 0.1261, 0.25, 0.3876], ["Ti", "2e", 0.0345, 0.25, 0.8679], ["Ti", "2e", 0.268, 0.25, 0.1631], ["Ti", "2e", 0.4317, 0.25, 0.7215], ["Ti", "2e", 0.6468, 0.25, 0.5608], ["Ti", "2e", 0.6585, 0.25, 0.0612], ["Ti", "2e", 0.8662, 0.25, 0.3718], ["N", "2e", 0.2298, 0.25, 0.7833], ["N", "2e", 0.4637, 0.25, 0.3574], ["N", "2e", 0.8524, 0.25, 0.9798]], "relaxed_in": "r²SCAN", "before_relaxation": {"source": "a calculated one from the Alexandria database", "space_group": "P2_1/m", "cell": {"a": 9.047, "b": 2.997, "c": 9.532, "beta": 110.27}, "sites": [["Co", "2e", 0.1263, 0.25, 0.3893], ["Ti", "2e", 0.0366, 0.25, 0.8703], ["Ti", "2e", 0.2677, 0.25, 0.1639], ["Ti", "2e", 0.4319, 0.25, 0.722], ["Ti", "2e", 0.6462, 0.25, 0.5592], ["Ti", "2e", 0.6587, 0.25, 0.0607], ["Ti", "2e", 0.8664, 0.25, 0.37], ["N", "2e", 0.2303, 0.25, 0.7841], ["N", "2e", 0.4623, 0.25, 0.3567], ["N", "2e", 0.852, 0.25, 0.9781]]}}, "values": {"formation_energy_eV_per_atom": -1.265, "energy_above_hull_meV_per_atom": 91, "cohesive_energy_eV_per_atom": 5.99, "band_gap_eV": 0.0, "states_at_fermi_level_per_eV_per_atom": 0.49, "unenhanced_sommerfeld_coefficient_mJ_per_K2_per_mol_of_atoms": 1.16, "density_g_per_cm3": 5.39, "volume_Å3_per_atom": 11.97, "magnetic_order": "antiferromagnetic", "kind_of_order_is_decided_in_this_method": true, "net_moment_μB_per_formula_unit": 0.0, "dimensions_of_bonding": 3, "is_polar": false, "nearest_neighbours_Å": {"Ti–N": 2.04, "Co–Ti": 2.29}, "neighbours": {"Co": "8 Ti at 2.29 to 2.84 Å", "Ti1": "4 N (2 at 2.08, 1 at 2.17 and 1 at 2.24 Å), 2 Co at 2.78 Å and 11 Ti at 2.86 to 3.16 Å", "Ti2": "3 N at 2.06 Å, 1 Co at 2.84 Å and 11 Ti at 2.86 to 3.03 Å", "Ti3": "3 N (2 at 2.04 and 1 at 2.10 Å) and 12 Ti at 2.85 to 3.16 Å", "Ti4": "3 N (1 at 2.05 and 2 at 2.09 Å), 2 Co at 2.44 Å and 10 Ti at 2.85 to 3.10 Å", "Ti5": "3 N (2 at 2.09 and 1 at 2.14 Å) and 12 Ti at 2.86 to 3.16 Å", "Ti6": "2 N at 2.06 Å (93° apart), 3 Co (1 at 2.29 and 2 at 2.71 Å) and 10 Ti at 2.89 to 3.14 Å", "N1 and N3": "6 Ti at 2.06 to 2.24 Å [NTi₆ octahedron, angles 86 to 94°]", "N2": "6 Ti at 2.04 to 2.09 Å [NTi₆ octahedron, angles 87 to 94°]"}, "shortest_distances_of_other_pairs_Å": {"Co–Co": 2.99}, "lowest_mixture_of_other_formulas": [{"formula": "Ti2N", "space_group": "P4_2/mnm", "share_of_atoms": 0.525, "formation_energy_eV_per_atom": -1.458, "structure_is_from": "the Materials Project"}, {"formula": "Ti6N5", "space_group": "C2/m", "share_of_atoms": 0.275, "formation_energy_eV_per_atom": -1.854, "structure_is_from": "Alexandria"}, {"formula": "TiCo", "space_group": "Pm-3m", "share_of_atoms": 0.2, "formation_energy_eV_per_atom": -0.408, "structure_is_from": "the Materials Project"}], "energy_above_that_mixture_meV_per_atom": 91}, "notes_on_the_results": {"notes": ["Through its 2 to 4 N, each Ti shares edges with 1 to 5 Ti, and corners with 8 to 13 Ti (Ti–N–Ti 86 to 179°). That count leaves out Co.", "The formation energy is relative to ferromagnetic fcc Co (lower in r²SCAN than its usual form), ω-Ti (lower in r²SCAN than its usual form) and N₂ molecules."]}, "run_times": {"relaxation_and_ground_state": ["The learned potential PET-OMat, first guess at the structure, which DFT may not use (20 atoms): 8 s on 4 vCPUs (Intel Xeon).", "r²SCAN single point (20 atoms, 48 k-points, spin-polarised): 54 s on 4 vCPUs (Intel Xeon).", "r²SCAN single point, 24 runs: from 7 s (20 atoms, 140 k-points, light settings) to 3.5 min (80 atoms, 40 k-points, spin-polarised, light settings) on 16 vCPUs, summing to 22 min.", "r²SCAN relaxation, 3 runs (spin-polarised): from 38 s (20 atoms, 168 k-points, 5 steps) to 2.5 min (40 atoms, 80 k-points, 5 steps) on 16 vCPUs, summing to 4.4 min.", "r²SCAN single point with band energies (20 atoms, 390 k-points, bands at 276 k-points, spin-polarised): 2.5 min on 16 vCPUs (AMD EPYC).", "Together these used 7.9 vCPU-hours."]}}